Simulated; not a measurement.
{"formula": "ZrSiO4", "space_group": "I4_1/amd", "property": "an insulator's quasiparticle gap, as photoemission measures it", "method": {"name": "G₀W₀, starting from the crystal as relaxed in r²SCAN", "program": "dft", "settings": {"start": "HSE06"}, "as_run": ["G₀W₀ from HSE06, by the DFT code, on the structure that r²SCAN relaxed in the DFT code, with the screening's full dependence on frequency and without spin–orbit coupling or phonons."], "by_quantity": ["band gap, least direct gap: G₀W₀ from HSE06"], "in_general": "One step of many-body perturbation theory corrects a starting functional's band edges for screened exchange and correlation. Excitons, phonons and spin–orbit coupling, which usually lower absorption edges, are left out. Started from r²SCAN it averaged 0.1 eV above 24 simple solids' measured gaps, and started from HSE06 0.3, scattering by 0.2. From r²SCAN, shallow filled d levels left gaps too narrow, by 1.4 eV in CuCl and 0.5 in ZnO, probably partly because our basis is incomplete. The DFT code calculates the quasiparticle levels. Our own scripts extrapolate them in plane waves and k-points, interpolate the corrections onto the crystal's denser bands, and for heavy atoms may estimate spin–orbit coupling from its effect in r²SCAN."}, "notes": ["G₀W₀ from HSE06, by the DFT code, on the structure that r²SCAN relaxed in the DFT code, with the screening's full dependence on frequency and without spin–orbit coupling or phonons."], "structure": {"origin_choice": 2, "cell": {"a": 6.624, "c": 5.988}, "sites": [["Zr", "4a", 0, 0.75, 0.125], ["Si", "4b", 0, 0.25, 0.375], ["O", "16h", 0, 0.066, 0.1959]], "relaxed_in": "r²SCAN", "starting_structure": "a measured one from the Crystallography Open Database"}, "values": {"band_gap_by_G₀W₀_from_HSE06_in_eV": 7.77, "least_direct_gap_by_G₀W₀_from_HSE06_in_eV": 8.07, "excess_of_the_least_direct_gap_over_the_band_gap_by_G₀W₀_from_HSE06_in_eV": 0.3}, "notes_on_the_results": {"notes": ["Band gap by G₀W₀: 7.77 eV, indirect, from Γ to a point near k = (0.46, 0.43, 0.45). The least direct gap is 8.07 eV, at Γ. Here k is in the reciprocal axes of the conventional cell.", "In HSE06, G₀W₀'s two edge states lie 6.45 eV apart. With bare exact exchange in place of HSE06's exchange and correlation they would lie 16.5 eV apart, so screening takes back 8.7 eV. The quasiparticles' weights Z are 0.80 at the top and 0.83 at the bottom.", "Convergence: 64 k-points, with the screening and the empty bands cut off at 100 eV, give an unconverged 7.38 eV. Extrapolating the mesh, from 32 and 64 points, changes that by 0.00 eV. Extrapolating the basis, by runs with harder PAW files and cutoffs of up to 260 eV on a coarser mesh, from r²SCAN, and by a remainder that is fitted to higher cutoffs in small cells, changes it by +0.39 eV. The numerical error is about ±0.08 eV, mostly from the basis.", "Spin–orbit coupling changes r²SCAN's gap by under 0.02 eV."], "on_the_method": {"caveats": ["The numerical error is about ±0.08 eV, mostly from the basis."], "uncertainty_of_the_calculation": {"band gap": "0.08 eV"}}}, "run_times": {"this_calculation": ["G₀W₀@HSE06 quasiparticle energies with their ground state (12 atoms, 32 k-points, 338 bands, 100 eV screening cutoff): 2.7 min on 4 vCPUs (Intel Xeon).", "G₀W₀@HSE06 quasiparticle energies with their ground state (12 atoms, 4×4×4 k-mesh, 338 bands, 100 eV screening cutoff): 6.3 min on 16 vCPUs (Intel Xeon).", "G₀W₀@r²SCAN quasiparticle energies with their ground state, 4 runs (12 atoms, 4 k-points): from 14 s (338 bands, 100 eV screening cutoff) to 4.1 min (1,291 bands, 260 eV screening cutoff) on 4 vCPUs (Intel Xeon), summing to 6.0 min.", "r²SCAN+SOC single point with band energies (12 atoms, 4×4×4 k-mesh, with a search for the band edges over many further k-points): 72 s on 16 vCPUs (Intel Xeon).", "r²SCAN single point with band energies (12 atoms, 4×4×4 k-mesh, bands at 3 k-points): 2 s on 4 vCPUs (Intel Xeon).", "Together these used 2.6 vCPU-hours."]}}